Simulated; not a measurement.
{"series": "Ions by the loss of Cl from MCpCl(CO)2, in the gas", "what_changes": "the central atom, M", "about": "These values are gathered from the members' own records, and the series may have further members that aren't given here. A pair of members is compared in the methods that have both. The methods disagree on it if two put it in opposite orders, each by more than any stated margin, and it's otherwise too close to tell if one is within that margin. Signs are counted likewise. A percentage is null where the mean size is within the margin. Agreement between methods doesn't show that they're right.", "quantities": [{"quantity": "the threshold at 0 K of dissociative attachment, with the electron on what is lost, in eV", "methods_and_checks": ["A threshold is the least energy that an electron has to bring for the parts at rest, with no barrier or resonance calculated, and a negative one means that the step gives out energy. Single points in PySCF, in a triple-zeta basis with diffuse functions (quadruple zeta for CCSD(T)), on ωB97X-D3(BJ) structures, with a shared spin–orbit shift and, unless the value is vertical, zero-point energy. A member may never have been made. Each ion has the lowest form that any start reached. Other isomers weren't searched for, and may lie lower. Thresholds of attachment aren't checked against measurements."], "members": [{"member": "e⁻ + MoCpCl(CO)2 → MoCp(CO)2 + Cl⁻", "note": "The triplet of MoCpCl(CO)2 lies too close to its singlet to be sure of its spin.", "ωB97M-V": 0.37, "PBE0-D3(BJ)": 0.38, "r²SCAN-D4": 0.42, "B2GP-PLYP-D3(BJ)": 0.49}, {"member": "e⁻ + FeCpCl(CO)2 → FeCp(CO)2 + Cl⁻", "note": "In the reference determinant of B2GP-PLYP-D3(BJ), FeCp(CO)2 is a mixture of spins (⟨S²⟩ is 1.00, against 0.75 for a pure doublet), which makes B2GP-PLYP-D3(BJ) less sure.", "ωB97M-V": -0.51, "PBE0-D3(BJ)": -0.65, "r²SCAN-D4": -0.59, "B2GP-PLYP-D3(BJ)": -0.73}, {"member": "e⁻ + RuCpCl(CO)2 → RuCp(CO)2 + Cl⁻", "ωB97M-V": -0.21, "PBE0-D3(BJ)": -0.23, "r²SCAN-D4": -0.26, "B2GP-PLYP-D3(BJ)": -0.17}], "agreement": {"margin": 0.05, "all methods": {"on_each_member's_sign": {"agree": 3, "disagree": 0}, "on_each_pair's_order": {"agree": 3, "disagree": 0}}, "PBE0-D3(BJ) against ωB97M-V": {"on_each_member's_sign": {"agree": 3, "disagree": 0}, "on_each_pair's_order": {"agree": 3, "disagree": 0}, "mean_difference": -0.05, "mean_absolute_difference_as_percent_of_the_mean_size": 15.6, "mean_absolute_difference_in_changes_between_members_as_percent_of_their_mean_size": 17.0}, "r²SCAN-D4 against ωB97M-V": {"on_each_member's_sign": {"agree": 3, "disagree": 0}, "on_each_pair's_order": {"agree": 3, "disagree": 0}, "mean_difference": -0.0267, "mean_absolute_difference_as_percent_of_the_mean_size": 16.5, "mean_absolute_difference_in_changes_between_members_as_percent_of_their_mean_size": 14.8}, "B2GP-PLYP-D3(BJ) against ωB97M-V": {"on_each_member's_sign": {"agree": 3, "disagree": 0}, "on_each_pair's_order": {"agree": 3, "disagree": 0}, "mean_difference": -0.02, "mean_absolute_difference_as_percent_of_the_mean_size": 34.9, "mean_absolute_difference_in_changes_between_members_as_percent_of_their_mean_size": 38.6}}}, {"quantity": "the threshold at 0 K of dissociative ionisation, in eV", "methods_and_checks": ["A threshold is the least energy that an electron has to bring for the parts at rest, with no barrier or resonance calculated, and a negative one means that the step gives out energy. Single points in PySCF, in a triple-zeta basis with diffuse functions (quadruple zeta for CCSD(T)), on ωB97X-D3(BJ) structures, with a shared spin–orbit shift and, unless the value is vertical, zero-point energy. A member may never have been made. Each ion has the lowest form that any start reached. Other isomers weren't searched for, and may lie lower. The check that follows covers only the members that are marked as within it. On 16 measured thresholds of dissociative ionisation (of halomethanes, three hydrides and three carbonyls), ωB97M-V is off by a mean of 0.25 eV (2.1%), which passes the limit of 3% that was set beforehand, as do its trends."], "members": [{"member": "e⁻ + MoCpCl(CO)2 → MoCp(CO)2⁺ + Cl + 2 e⁻", "note": "The triplet of MoCpCl(CO)2 lies too close to its singlet to be sure of its spin. The singlet of MoCp(CO)2⁺ lies too close to its triplet to be sure of its spin.", "ωB97M-V": 10.74, "PBE0-D3(BJ)": 10.82, "r²SCAN-D4": 11.01, "B2GP-PLYP-D3(BJ)": 11.03}, {"member": "e⁻ + FeCpCl(CO)2 → FeCp(CO)2⁺ + Cl + 2 e⁻", "ωB97M-V": 9.9, "PBE0-D3(BJ)": 9.87, "r²SCAN-D4": 10.39, "B2GP-PLYP-D3(BJ)": 10.29}, {"member": "e⁻ + RuCpCl(CO)2 → RuCp(CO)2⁺ + Cl + 2 e⁻", "ωB97M-V": 10.15, "PBE0-D3(BJ)": 10.23, "r²SCAN-D4": 10.37, "B2GP-PLYP-D3(BJ)": 10.23}], "agreement": {"margin": 0.05, "all methods": {"on_each_member's_sign": {"agree": 3, "disagree": 0}, "on_each_pair's_order": {"agree": 2, "disagree": 1}}, "PBE0-D3(BJ) against ωB97M-V": {"on_each_member's_sign": {"agree": 3, "disagree": 0}, "on_each_pair's_order": {"agree": 3, "disagree": 0}, "mean_difference": 0.0433, "mean_absolute_difference_as_percent_of_the_mean_size": 0.6, "mean_absolute_difference_in_changes_between_members_as_percent_of_their_mean_size": 13.1}, "r²SCAN-D4 against ωB97M-V": {"on_each_member's_sign": {"agree": 3, "disagree": 0}, "on_each_pair's_order": {"agree": 2, "disagree": 0, "too_close_to_tell": 1}, "mean_difference": 0.327, "mean_absolute_difference_as_percent_of_the_mean_size": 3.2, "mean_absolute_difference_in_changes_between_members_as_percent_of_their_mean_size": 32.1}, "B2GP-PLYP-D3(BJ) against ωB97M-V": {"on_each_member's_sign": {"agree": 3, "disagree": 0}, "on_each_pair's_order": {"agree": 2, "disagree": 1}, "mean_difference": 0.253, "mean_absolute_difference_as_percent_of_the_mean_size": 2.5, "mean_absolute_difference_in_changes_between_members_as_percent_of_their_mean_size": 36.9}}}, {"quantity": "the threshold at 0 K of dissociative attachment, with the electron on what remains, in eV", "methods_and_checks": ["A threshold is the least energy that an electron has to bring for the parts at rest, with no barrier or resonance calculated, and a negative one means that the step gives out energy. Single points in PySCF, in a triple-zeta basis with diffuse functions (quadruple zeta for CCSD(T)), on ωB97X-D3(BJ) structures, with a shared spin–orbit shift and, unless the value is vertical, zero-point energy. A member may never have been made. Each ion has the lowest form that any start reached. Other isomers weren't searched for, and may lie lower. Thresholds of attachment aren't checked against measurements."], "members": [{"member": "e⁻ + MoCpCl(CO)2 → MoCp(CO)2⁻ + Cl", "note": "The triplet of MoCpCl(CO)2 lies too close to its singlet to be sure of its spin. ", "ωB97M-V": 2.51, "PBE0-D3(BJ)": 2.32, "r²SCAN-D4": 2.35, "B2GP-PLYP-D3(BJ)": 2.14}, {"member": "e⁻ + FeCpCl(CO)2 → FeCp(CO)2⁻ + Cl", "note": "ωB97M-V lies 0.31 eV outside the other functionals' range for this value, so the main value is unsure. In smaller compounds of transition metals where it did so, CCSD(T) usually lay towards the others. The double hybrid lies 1.53 eV outside the other functionals' range for this value. Either side may be wrong, as where one determinant describes a species badly.", "ωB97M-V": 2.05, "PBE0-D3(BJ)": 1.75, "r²SCAN-D4": 1.58, "B2GP-PLYP-D3(BJ)": 0.05}, {"member": "e⁻ + RuCpCl(CO)2 → RuCp(CO)2⁻ + Cl", "ωB97M-V": 1.65, "PBE0-D3(BJ)": 1.52, "r²SCAN-D4": 1.46, "B2GP-PLYP-D3(BJ)": 1.18}], "agreement": {"margin": 0.05, "all methods": {"on_each_member's_sign": {"agree": 2, "disagree": 0, "too_close_to_tell": 1}, "on_each_pair's_order": {"agree": 2, "disagree": 1}}, "PBE0-D3(BJ) against ωB97M-V": {"on_each_member's_sign": {"agree": 3, "disagree": 0}, "on_each_pair's_order": {"agree": 3, "disagree": 0}, "mean_difference": -0.207, "mean_absolute_difference_as_percent_of_the_mean_size": 10.0, "mean_absolute_difference_in_changes_between_members_as_percent_of_their_mean_size": 19.8}, "r²SCAN-D4 against ωB97M-V": {"on_each_member's_sign": {"agree": 3, "disagree": 0}, "on_each_pair's_order": {"agree": 3, "disagree": 0}, "mean_difference": -0.273, "mean_absolute_difference_as_percent_of_the_mean_size": 13.2, "mean_absolute_difference_in_changes_between_members_as_percent_of_their_mean_size": 36.0}, "B2GP-PLYP-D3(BJ) against ωB97M-V": {"on_each_member's_sign": {"agree": 2, "disagree": 0, "too_close_to_tell": 1}, "on_each_pair's_order": {"agree": 2, "disagree": 1}, "mean_difference": -0.947, "mean_absolute_difference_as_percent_of_the_mean_size": 45.7, "mean_absolute_difference_in_changes_between_members_as_percent_of_their_mean_size": 189.5}}}]}